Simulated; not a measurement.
{"formula": "CaNi4Si6", "space_group": "I-42m", "property": "relaxed structure and formation energy", "method": {"name": "r²SCAN", "program": "dft", "known_error": "On alloys and other crystals with few anions or none in our tests, it missed measured formation enthalpies by 0.05 eV per atom and volumes by 1.5% on average. Its competing phases and elements may have used any of our builds. Put on one zero, their energies agreed within 0.13 meV per atom in nine of ten, but about one magnetic run in fifty ended in another state."}, "notes": ["The hull is built from a list of measured and predicted phases of these elements, in the same method. Most of those were relaxed by a learned potential and then loosely by DFT, which in a few left the potential's cell as it was.", "In our tests the cohesive energies of 22 transition metals missed by 0.4 eV per atom on average, and a compound carries its elements' errors in proportion.", "The states at the Fermi level are averaged over about 0.1 eV.", "A label such as Si1 counts that element's sites, in the structure's order.", "The formation energy is relative to fcc Ca, ferromagnetic fcc Ni and diamond Si.", "Our list of phases has no other structure of this formula, so none was compared."], "structure": {"cell": {"a": 6.058, "c": 8.41}, "sites": [["Ca", "2a", 0, 0, 0], ["Ni", "8i", 0.1624, 0.1624, 0.3988], ["Si", "4c", 0, 0.5, 0], ["Si", "8i", 0.1994, 0.1994, 0.6793]], "relaxed_in": "r²SCAN", "before_relaxation": {"source": "a guess, made by putting other elements into a known structure and scaling its cell", "space_group": "I-42m", "cell": {"a": 6.086, "c": 8.503}, "sites": [["Ca", "2a", 0, 0, 0], ["Ni", "8i", 0.1696, 0.1696, 0.426], ["Si", "4c", 0, 0.5, 0], ["Si", "8i", 0.1787, 0.1787, 0.7081]]}}, "values": {"formation_energy_eV_per_atom": -0.361, "energy_above_hull_meV_per_atom": 143, "cohesive_energy_eV_per_atom": 4.79, "band_gap_eV": 0.0, "states_at_fermi_level_per_eV_per_atom": 0.32, "unenhanced_sommerfeld_coefficient_mJ_per_K2_per_mol_of_atoms": 0.75, "density_g_per_cm3": 4.77, "volume_Å3_per_atom": 14.03, "magnetic_order": "none", "dimensions_of_bonding": 3, "is_polar": false, "nearest_neighbours_Å": {"Ni–Si": 2.19, "Ca–Si": 2.98}, "neighbours": {"Ca": "12 Si (4 at 2.98, 4 at 3.03 and 4 at 3.19 Å) and 4 Ni at 3.01 Å", "Ni": "6 Si at 2.19 to 2.42 Å, 3 Ni (2 at 2.60 and 1 at 2.78 Å) and 1 Ca at 3.01 Å", "Si1": "4 Ni at 2.42 Å, 4 Si at 2.65 Å and 2 Ca at 3.03 Å", "Si2": "4 Ni (1 at 2.19, 2 at 2.30 and 1 at 2.38 Å), 2 Si at 2.65 Å and 2 Ca at 2.98 and 3.19 Å"}, "lowest_mixture_of_other_formulas": [{"formula": "Ca2Ni3Si6", "space_group": "Cmmm", "share_of_atoms": 0.5, "formation_energy_eV_per_atom": -0.566, "structure_is_from": "our own calculations"}, {"formula": "NiSi", "space_group": "Pnma", "share_of_atoms": 0.364, "formation_energy_eV_per_atom": -0.475, "structure_is_from": "the Materials Project"}, {"formula": "NiSi2", "space_group": "Fm-3m", "share_of_atoms": 0.136, "formation_energy_eV_per_atom": -0.351, "structure_is_from": "the Materials Project"}], "energy_above_that_mixture_meV_per_atom": 143}, "notes_on_the_results": {"notes": ["DFT reaches this structure both by itself and after a learned potential has taken the relaxation's first steps. No distortion of lower symmetry was looked for, except any that an order of spins or orbitals brings, so the crystal may be unstable against one.", "No lower state came from starting with parallel spins."]}, "run_times": {"relaxation_and_ground_state": ["The learned potential PET-OMat, first guess at the structure, which DFT may not use (11 atoms): 10 s on 4 vCPUs (AMD EPYC).", "r²SCAN single point, 6 runs (11 atoms): from 7 s (192 k-points, light settings) to 14 s (8×8×8 k-mesh) on 4 vCPUs (AMD EPYC), summing to 66 s.", "r²SCAN relaxation, 2 runs (11 atoms, 6 steps): 12 s (5×5×5 k-mesh) and 15 s (6×6×6 k-mesh) on 4 vCPUs (AMD EPYC).", "r²SCAN single point with band energies (11 atoms, 7×7×7 k-mesh, bands at 145 k-points): 12 s on 16 vCPUs (AMD EPYC).", "Together these used 10 vCPU-minutes."]}}